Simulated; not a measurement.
{"formula": "CaCuP2O7", "space_group": "P2_1/c", "property": "the electronic and static permittivities, Born charges and optical vibrations at Γ", "method": {"name": "the dielectric response, starting from the crystal as relaxed in PBE", "program": "our DFT code", "run_in": "PBE", "as_run": ["Our DFT code calculated the response to a field and the vibrations at Γ by perturbation theory in PBE, for the relaxed crystal, in its magnetic order."], "by_quantity": ["birefringence: PBE, of the electrons alone, at long wavelengths; in size", "refractive index: PBE, of the electrons alone, at long wavelengths"], "in_general": "Perturbation theory gives the electronic permittivity and, except in most magnets, the Born charges. Where it can't take the ground state's functional, another stands in. Harmonic vibrations give the ions' part. Against measurements, r²SCAN's electronic permittivity was typically 5% off (HSE06's 2%), at worst 31% high or 66% low, and the top frequency 3%. Across 120 crystals, r²SCAN's static permittivity was typically 4% off below 20, and 21% above. Our DFT code gives the electrons' response and force constants. A repeat uses VASP. Our own scripts take slopes where runs give only forces or Berry phases, impose symmetry and sum rules, find the modes, and apply Gonze and Lee's formulas.", "caveats": ["In our tests r²SCAN's ε∞ was 7% above measurement in GaAs, but 29% in Cu₂O, whose band edge has d states."]}, "notes": ["Our DFT code calculated the response to a field and the vibrations at Γ by perturbation theory in PBE, for the relaxed crystal, in its magnetic order."], "caution": "Some of these results are doubtful; see the notes after them.", "values": {"electronic_permittivity": 3.55, "static_permittivity": 9.3, "refractive_index": 1.884, "birefringence": 0.198, "lowest_optical_vibration_at_Γ_in_cm⁻¹": 71, "highest_vibration_at_Γ_without_the_longitudinal_shift_in_cm⁻¹": 1142, "highest_vibration_at_Γ_with_the_longitudinal_shift_in_cm⁻¹": 1158}, "structure": {"cell": {"a": 5.311, "b": 8.147, "c": 13.444, "beta": 111.22}, "sites": [["Ca", "4e", 0.0165, 0.1833, 0.2276], ["Cu", "4e", 0.3192, 0.6405, 0.6103], ["P", "4e", 0.3249, 0.2024, 0.0159], ["P", "4e", 0.4133, 0.0274, 0.6668], ["O", "4e", 0.1153, 0.1907, 0.9041], ["O", "4e", 0.1824, 0.0415, 0.7086], ["O", "4e", 0.2502, 0.1019, 0.0996], ["O", "4e", 0.3123, 0.1056, 0.5489], ["O", "4e", 0.3291, 0.6219, 0.7643], ["O", "4e", 0.3783, 0.6667, 0.4722], ["O", "4e", 0.5014, 0.6488, 0.1562]], "relaxed_in": "PBE", "starting_structure": "a measured one from the Crystallography Open Database"}, "notes_on_the_results": {"notes": ["Electronic permittivity ε∞, with the ions held: 3.81 along b, and from 3.07 to 3.76 in the plane of a and c, with a mean of 3.55. Well below the gap and above the vibrations, the mean gives a refractive index of 1.884, and the birefringence is 0.198. In PBE, whose gaps are usually too narrow, the least direct gap is only 0.89 eV, so the index and the figures that follow from it may be too large. In our tests r²SCAN's ε∞ was 7% above measurement in GaAs, but 29% in Cu₂O, whose band edge has d states.", "Born charges in e, as means over directions, with their range over an element's sites: Ca +2.63, Cu +1.98, P +3.58 to +3.72, O −1.90 to −1.57.", "Static permittivity, with the ions free and the cell held: 9.63 along b, and from 8.48 to 9.64 in the plane of a and c, with a mean of 9.25. Of the 5.70 that the ions add to the mean, 0.83 comes from the vibration at 166 cm⁻¹ (kinetic energy 34% O, 31% Ca and 26% Cu) and 0.46 from that at 163 cm⁻¹ (46% Ca, 35% O and 10% Cu). The lowest vibration that adds 0.1 or more is at 105 cm⁻¹ (47% Ca, 36% O and 12% Cu), and adds 0.11. The polar vibrations' mean frequency, weighted by what each adds and taken over inverse squares, is 186 cm⁻¹.", "Optical vibrations at Γ, without the longitudinal shift, run from 71 to 1142 cm⁻¹, and number 129. The lowest one's kinetic energy is 38% O, 25% Cu, 22% Ca and 15% P, and the highest one's 57% O and 43% P. With the field that a long polar wave brings, the highest frequency in any direction is 1158 cm⁻¹."], "on_the_method": {"caveats": ["In PBE, whose gaps are usually too narrow, the least direct gap is only 0.89 eV, so the index and the figures that follow from it may be too large."]}}, "run_times": {"this_calculation": ["Our DFT code, PBE DFPT Γ-point phonons, permittivity and Born charges with their ground state (44 atoms, 40 k-points, 160-point k-mesh for the field's response in a reduced basis, spin-polarised): 63 min on 32 vCPUs (AMD EPYC)."]}}